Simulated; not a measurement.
{"formula": "PtS2Cl8", "space_group": "P2_1/c", "property": "refractive index and optical absorption", "method": {"name": "r²SCAN+rVV10 by independent particles, moved to HSE06's gap, without excitons, local fields, phonons or spin–orbit coupling", "program": "dft", "known_error": "In our tests on three crystals of molecules or rare-gas atoms the refractive index was 6 to 9% too high, partly because their relaxed cells are denser than the measured ones."}, "notes": ["If p, d or f levels of Pt form a band edge, spin–orbit coupling mixes them, which can brighten a weak or forbidden transition, though not one that parity forbids, and can shrink the spread between polarisations.", "If this gap lies between the filled and the empty d levels of Pt, excitations within that shell can absorb light far below it.", "The onsets rest on HSE06's gap, which is too narrow in such crystals, and leave out excitons, which lower a real edge and so take back much of that error, or reverse it. In our two tests, that gap lay 0.3 and 0.4 eV above the measured edge of absorption.", "Coordinates of k are in the reciprocal axes of the conventional cell.", "The remaining notes are on the crystal's structure and ground state.", "In a crystal of molecules, the gap in r²SCAN+rVV10 was typically 35 to 45% narrower than by G₀W₀ in our tests."], "values": {"refractive_index_at_long_wavelengths": 2.2, "electronic_permittivity": 4.83, "refractive_index_at_589_nm": 2.36, "refractive_index_at_589_nm_by_polarisation": {"at 6° from a": 2.27, "along b": 2.4, "nearly perpendicular to the ab plane": 2.4}, "birefringence_at_long_wavelengths": 0.165, "birefringence_at_589_nm": 0.124, "abbe_number": 8.1, "onset_of_direct_absorption_at_1_per_μm_eV": 3.01, "onset_above_band_gap_eV": 0.04, "onset_of_direct_absorption_at_10_per_μm_eV": 3.11, "direct_absorption_at_589_nm_per_μm": 0, "efficiency_of_an_ideal_solar_cell_0.5_μm_thick_by_direct_absorption_percent": 4.4}, "structure": {"cell": {"a": 6.214, "b": 7.058, "c": 12.343, "beta": 99.45}, "sites": [["Pt", "2a", 0, 0, 0], ["S", "4e", 0.2995, 0.2098, 0.0211], ["Cl", "4e", 0.1661, 0.6035, 0.3543], ["Cl", "4e", 0.2191, 0.0754, 0.415], ["Cl", "4e", 0.2555, 0.6683, 0.6226], ["Cl", "4e", 0.3044, 0.1635, 0.6668]], "relaxed_in": "r²SCAN+rVV10", "starting_structure": "a measured one from the Crystallography Open Database"}, "ground_state": {"method": "r²SCAN+rVV10", "program": "dft", "energy_above_hull_meV_per_atom": 0, "magnetic_order": "none"}, "notes_on_the_results": {"notes": ["Every transition is moved up by 0.87 eV, which makes the least direct gap 3.01 eV, as in HSE06. The band gap in HSE06 is 2.97 eV, and without phonons nothing is absorbed between the two.", "The transition across r²SCAN+rVV10's least direct gap, at a point near k = (0.2, 0.08, −0.25), is weak: its Kane energy 2|p|²/m is 0.36 eV, as a mean over polarisations. The first transition at that point whose mean Kane energy is 1 eV or more lies 1.31 eV higher.", "Some polarisation reaches 1 per μm at 3.01 eV, and at 3.15 eV all of them do, a spread of 0.14 eV. The first polarisation lies at 3° from a and the last along c, 82° apart.", "Up to 10 eV, the mean ε₂, smoothed by 0.1 eV, has peaks of 4.6 at 3.4 eV, 5.9 at 5.4 eV, 1.6 at 7.9 eV and 2.3 at 9.0 eV.", "Sunlight (AM1.5G) offers 2.0 mA/cm² above the band gap of 2.97 eV, of which a film 500 nm thick on a mirror, with no reflection at its front, absorbs 1.8. With only the radiative loss of a perfect absorber with that gap, a film's efficiency would be 4.4%."]}, "run_times": {"this_property": ["HSE06 single point with band energies (22 atoms, 24 k-points, bands at 6 k-points): 29 s on 32 vCPUs (AMD EPYC).", "r²SCAN+rVV10 single point with independent-particle optics (22 atoms, 36 k-points, 18-point k-mesh for the optics, 194 bands, k·p interpolation between the k-points): 26 s on 16 vCPUs (AMD EPYC).", "r²SCAN+rVV10 single point with independent-particle optics (22 atoms, 36 k-points, 1 k-point for the optics, 48 empty bands): 19 s on 16 vCPUs (AMD EPYC).", "Together these used 27 vCPU-minutes."]}}